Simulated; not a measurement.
{"formula": "Ba6Nb2O11", "space_group": "P1", "property": "electric field gradients and quadrupole couplings", "method": {"name": "r²SCAN", "program": "dft", "known_error": "In our tests on 74 crystals, 83 quadrupole couplings of various elements lay typically 10% from the measured ones, and within 25% four times in five, though small ones can be far off."}, "notes": ["The gradients are for atoms at rest. Vzz is the tensor's principal value of largest size. A coupling is the size of eQVzz/h, for the isotope's tabulated quadrupole moment Q (Stone, IAEA, INDC(NDS)-0833, 2021). A site's number counts its element's sites in the structure's order.", "The remaining notes are on the crystal's structure and ground state.", "In a wide-gap oxide of Ti, V, Nb, Ta, Mo or W, the gap in r²SCAN is typically 0 to 15% below the measured edge of absorption, by our tests."], "caution": "Some of these results are doubtful; see the notes after them.", "structure": {"cell": {"a": 6.188, "b": 6.196, "c": 20.402, "alpha": 91.09, "beta": 97.44, "gamma": 119.54}, "sites": [["Ba", "1a", 0, 0, 0], ["Ba", "1a", 0.0391, 0.4949, 0.6838], ["Ba", "1a", 0.1097, 0.0774, 0.1837], ["Ba", "1a", 0.1797, 0.0384, 0.3732], ["Ba", "1a", 0.2681, 0.6294, 0.8735], ["Ba", "1a", 0.3885, 0.1807, 0.7159], ["Ba", "1a", 0.4752, 0.7615, 0.2161], ["Ba", "1a", 0.5282, 0.7223, 0.4058], ["Ba", "1a", 0.6174, 0.2939, 0.9053], ["Ba", "1a", 0.659, 0.8078, 0.5894], ["Ba", "1a", 0.7249, 0.3666, 0.0888], ["Ba", "1a", 0.9385, 0.4379, 0.5006], ["Nb", "1a", 0.2952, 0.1173, 0.5447], ["Nb", "1a", 0.3641, 0.6821, 0.0447], ["Nb", "1a", 0.7561, 0.3992, 0.2947], ["Nb", "1a", 0.8281, 0.8347, 0.7946], ["O", "1a", 0.0058, 0.5313, 0.3712], ["O", "1a", 0.0275, 0.4567, 0.9885], ["O", "1a", 0.1259, 0.8378, 0.6024], ["O", "1a", 0.1973, 0.9927, 0.8256], ["O", "1a", 0.1991, 0.7991, 0.1048], ["O", "1a", 0.2346, 0.3456, 0.6014], ["O", "1a", 0.3136, 0.4092, 0.1038], ["O", "1a", 0.3648, 0.8955, 0.4895], ["O", "1a", 0.4165, 0.9578, 0.9868], ["O", "1a", 0.4411, 0.4004, 0.2946], ["O", "1a", 0.4591, 0.6219, 0.7634], ["O", "1a", 0.4641, 0.387, 0.4854], ["O", "1a", 0.5226, 0.5571, 0.985], ["O", "1a", 0.5734, 0.0609, 0.3259], ["O", "1a", 0.6245, 0.2343, 0.6042], ["O", "1a", 0.7032, 0.9018, 0.0988], ["O", "1a", 0.7678, 0.9583, 0.8715], ["O", "1a", 0.8066, 0.2653, 0.2181], ["O", "1a", 0.8288, 0.5202, 0.7948], ["O", "1a", 0.8851, 0.738, 0.2636], ["O", "1a", 0.8872, 0.01, 0.7181], ["O", "1a", 0.9589, -0.0014, 0.4858]], "relaxed_in": "r²SCAN", "starting_structure": "a guess, made by putting other elements into another crystal's structure, and relaxing or resizing it with learned potentials"}, "values": {"sites": {"Ba1": {"Vzz_1e21_V_per_m2": -5.88, "asymmetry": 0.63, "isotope": "137Ba", "quadrupole_coupling_size_MHz": 33.6, "highest_NQR_line_MHz": 17.9}, "Ba2": {"Vzz_1e21_V_per_m2": -12.0, "asymmetry": 0.91, "isotope": "137Ba", "quadrupole_coupling_size_MHz": 68.5, "highest_NQR_line_MHz": 38.6}, "Ba3": {"Vzz_1e21_V_per_m2": 13.3, "asymmetry": 0.87, "isotope": "137Ba", "quadrupole_coupling_size_MHz": 76.0, "highest_NQR_line_MHz": 42.5}, "Ba4": {"Vzz_1e21_V_per_m2": -15.8, "asymmetry": 0.85, "isotope": "137Ba", "quadrupole_coupling_size_MHz": 90.4, "highest_NQR_line_MHz": 50.3}, "Ba5": {"Vzz_1e21_V_per_m2": -16.9, "asymmetry": 0.78, "isotope": "137Ba", "quadrupole_coupling_size_MHz": 96.3, "highest_NQR_line_MHz": 52.8}, "Ba6": {"Vzz_1e21_V_per_m2": -15.8, "asymmetry": 0.95, "isotope": "137Ba", "quadrupole_coupling_size_MHz": 90.1, "highest_NQR_line_MHz": 51.4}, "Ba7": {"Vzz_1e21_V_per_m2": -16.7, "asymmetry": 0.82, "isotope": "137Ba", "quadrupole_coupling_size_MHz": 95.3, "highest_NQR_line_MHz": 52.8}, "Ba8": {"Vzz_1e21_V_per_m2": 13.8, "asymmetry": 0.82, "isotope": "137Ba", "quadrupole_coupling_size_MHz": 78.8, "highest_NQR_line_MHz": 43.6}, "Ba9": {"Vzz_1e21_V_per_m2": -11.8, "asymmetry": 0.77, "isotope": "137Ba", "quadrupole_coupling_size_MHz": 67.1, "highest_NQR_line_MHz": 36.7}, "Ba10": {"Vzz_1e21_V_per_m2": 6.47, "asymmetry": 0.89, "isotope": "137Ba", "quadrupole_coupling_size_MHz": 36.9, "highest_NQR_line_MHz": 20.7}, "Ba11": {"Vzz_1e21_V_per_m2": 5.17, "asymmetry": 0.43, "isotope": "137Ba", "quadrupole_coupling_size_MHz": 29.5, "highest_NQR_line_MHz": 15.2}, "Ba12": {"Vzz_1e21_V_per_m2": 3.42, "asymmetry": 0.84, "isotope": "137Ba", "quadrupole_coupling_size_MHz": 19.5, "highest_NQR_line_MHz": 10.8}, "Nb1": {"Vzz_1e21_V_per_m2": -1.1, "asymmetry": 0.4, "Vzz_axis": "towards a neighbouring O", "isotope": "93Nb", "quadrupole_coupling_size_MHz": 8.49, "highest_NQR_line_MHz": 1.4}, "Nb2": {"Vzz_1e21_V_per_m2": -0.95, "asymmetry": 0.66, "Vzz_axis": "at 18° to its shortest bond (to O)", "isotope": "93Nb", "quadrupole_coupling_size_MHz": 7.33, "highest_NQR_line_MHz": 1.18}, "Nb3": {"Vzz_1e21_V_per_m2": -8.98, "asymmetry": 0.39, "Vzz_axis": "towards a neighbouring O", "isotope": "93Nb", "quadrupole_coupling_size_MHz": 69.5, "highest_NQR_line_MHz": 11.4}, "Nb4": {"Vzz_1e21_V_per_m2": -8.94, "asymmetry": 0.47, "Vzz_axis": "towards a neighbouring O", "isotope": "93Nb", "quadrupole_coupling_size_MHz": 69.2, "highest_NQR_line_MHz": 11.3}, "O1": {"Vzz_1e21_V_per_m2": -1.57, "asymmetry": 0.8, "isotope": "17O", "quadrupole_coupling_size_MHz": 0.969, "highest_NQR_line_MHz": 0.265}, "O2": {"Vzz_1e21_V_per_m2": -1.24, "asymmetry": 0.54, "isotope": "17O", "quadrupole_coupling_size_MHz": 0.767, "highest_NQR_line_MHz": 0.219}, "O3": {"Vzz_1e21_V_per_m2": -0.81, "asymmetry": 0.35, "isotope": "17O", "quadrupole_coupling_size_MHz": 0.499, "highest_NQR_line_MHz": 0.146}, "O4": {"Vzz_1e21_V_per_m2": -1.38, "asymmetry": 0.57, "isotope": "17O", "quadrupole_coupling_size_MHz": 0.855, "highest_NQR_line_MHz": 0.243}, "O5": {"Vzz_1e21_V_per_m2": -0.72, "asymmetry": 0.88, "isotope": "17O", "quadrupole_coupling_size_MHz": 0.446, "highest_NQR_line_MHz": 0.12}, "O6": {"Vzz_1e21_V_per_m2": -1.15, "asymmetry": 0.47, "isotope": "17O", "quadrupole_coupling_size_MHz": 0.711, "highest_NQR_line_MHz": 0.205}, "O7": {"Vzz_1e21_V_per_m2": -1.33, "asymmetry": 0.44, "isotope": "17O", "quadrupole_coupling_size_MHz": 0.821, "highest_NQR_line_MHz": 0.238}, "O8": {"Vzz_1e21_V_per_m2": -1.04, "asymmetry": 0.53, "isotope": "17O", "quadrupole_coupling_size_MHz": 0.642, "highest_NQR_line_MHz": 0.184}, "O9": {"Vzz_1e21_V_per_m2": -1.0, "asymmetry": 0.46, "isotope": "17O", "quadrupole_coupling_size_MHz": 0.622, "highest_NQR_line_MHz": 0.18}, "O10": {"Vzz_1e21_V_per_m2": -3.53, "asymmetry": 0.46, "isotope": "17O", "quadrupole_coupling_size_MHz": 2.19, "highest_NQR_line_MHz": 0.632}, "O11": {"Vzz_1e21_V_per_m2": -1.39, "asymmetry": 0.6, "isotope": "17O", "quadrupole_coupling_size_MHz": 0.859, "highest_NQR_line_MHz": 0.243}, "O12": {"Vzz_1e21_V_per_m2": -1.39, "asymmetry": 0.15, "isotope": "17O", "quadrupole_coupling_size_MHz": 0.861, "highest_NQR_line_MHz": 0.257}, "O13": {"Vzz_1e21_V_per_m2": -0.79, "asymmetry": 0.58, "isotope": "17O", "quadrupole_coupling_size_MHz": 0.487, "highest_NQR_line_MHz": 0.138}, "O14": {"Vzz_1e21_V_per_m2": -1.54, "asymmetry": 0.58, "isotope": "17O", "quadrupole_coupling_size_MHz": 0.953, "highest_NQR_line_MHz": 0.27}, "O15": {"Vzz_1e21_V_per_m2": -1.13, "asymmetry": 0.11, "isotope": "17O", "quadrupole_coupling_size_MHz": 0.702, "highest_NQR_line_MHz": 0.21}, "O16": {"Vzz_1e21_V_per_m2": -1.09, "asymmetry": 0.63, "isotope": "17O", "quadrupole_coupling_size_MHz": 0.673, "highest_NQR_line_MHz": 0.189}, "O17": {"Vzz_1e21_V_per_m2": -1.57, "asymmetry": 0.31, "isotope": "17O", "quadrupole_coupling_size_MHz": 0.974, "highest_NQR_line_MHz": 0.287}, "O18": {"Vzz_1e21_V_per_m2": -1.54, "asymmetry": 0.73, "isotope": "17O", "quadrupole_coupling_size_MHz": 0.953, "highest_NQR_line_MHz": 0.263}, "O19": {"Vzz_1e21_V_per_m2": -3.66, "asymmetry": 0.46, "isotope": "17O", "quadrupole_coupling_size_MHz": 2.26, "highest_NQR_line_MHz": 0.654}, "O20": {"Vzz_1e21_V_per_m2": -1.56, "asymmetry": 0.55, "isotope": "17O", "quadrupole_coupling_size_MHz": 0.963, "highest_NQR_line_MHz": 0.274}, "O21": {"Vzz_1e21_V_per_m2": -1.63, "asymmetry": 0.37, "isotope": "17O", "quadrupole_coupling_size_MHz": 1.01, "highest_NQR_line_MHz": 0.295}, "O22": {"Vzz_1e21_V_per_m2": -0.8, "asymmetry": 0.4, "isotope": "17O", "quadrupole_coupling_size_MHz": 0.496, "highest_NQR_line_MHz": 0.144}}}, "ground_state": {"method": "r²SCAN", "program": "dft", "energy_above_hull_meV_per_atom": 0, "magnetic_order": "none"}, "notes_on_the_results": {"notes": ["By Löwdin's projections, Nb1's d orbitals hold 3.06 electrons, and dxy + dx²−y² − (dxz + dyz)/2 − dz² is −0.01, with z along the axis of Vzz; Nb3's d orbitals hold 3.15 electrons, and dxy + dx²−y² − (dxz + dyz)/2 − dz² is +0.08, with z along the axis of Vzz; Nb4's d orbitals hold 3.16 electrons, and dxy + dx²−y² − (dxz + dyz)/2 − dz² is +0.07, with z along the axis of Vzz. These counts move charge from anions to cations, so they compare only between sites with like neighbours, and to about 0.03 electron. A positive imbalance makes Vzz more positive, but uneven p orbitals, which aren't counted, often outweigh it.", "Where the asymmetry is near 1, Vzz's sign and axis say little."]}, "run_times": {"this_property": ["r²SCAN single point with electric field gradients (38 atoms, 60 k-points): 47 s on 16 vCPUs (AMD EPYC).", "r²SCAN single point (38 atoms, 60 k-points): 69 s on 16 vCPUs (AMD EPYC).", "Together these used 31 vCPU-minutes."]}}